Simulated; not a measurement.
{"formula": "Cs2LiPO4", "space_group": "Cmc2_1", "property": "Seebeck coefficient against doping and temperature", "of": {"carriers": "holes"}, "method": {"name": "Boltzmann equation at a constant relaxation time, on r²SCAN's bands with spin–orbit coupling", "program": "The DFT code and BoltzTraP2 26.3.1", "known_error": "In our only tests with gaps over 1 eV in r²SCAN, on three oxides and TiCoSb, whose gaps reach 2.2 eV, it fell short of all 14 measured coefficients, typically by a third. Our checks add no k-points between the lines that a note describes, so a value can occasionally be off by several times what they show, above all where many bands cross near an edge, as in a supercell."}, "notes": ["Each mass is that of one parabolic band with as many holes and the same conductivity or Seebeck coefficient.", "While one sign of carrier conducts, the coefficient depends on how the relaxation time changes with energy, and not on its length. The second set of values has scattering in proportion to the density of states, which in doped crystals missed measurements by more, nearly always falling short, and sometimes had the wrong sign.", "Doping only moves the Fermi level in the static crystal's bands, which is crude at 10²¹ per cm³. Phonon drag and polarons are left out, and whether the crystal can be so doped or so heated isn't calculated.", "The remaining notes are on the crystal's structure and ground state.", "The gap in r²SCAN is typically 20 to 30% too narrow, by our tests."], "caution": "Some of these results are doubtful; see the notes after them.", "structure": {"cell": {"a": 5.831, "b": 12.094, "c": 8.043}, "sites": [["Cs", "4a", 0, 0.0746, 0], ["Cs", "4a", 0, 0.3962, 0.1411], ["Li", "4a", 0, 0.209, 0.4114], ["P", "4a", 0, 0.2957, 0.697], ["O", "4a", 0, 0.1705, 0.6522], ["O", "4a", 0, 0.358, 0.5282], ["O", "8b", 0.2177, 0.3253, 0.7976]], "relaxed_in": "r²SCAN", "starting_structure": "a calculated one from the Open Quantum Materials Database"}, "values": {"net_doping_per_cm3": [1e+18, 1e+19, 1e+20, 1e+21], "seebeck_coefficient_microvolt_per_K": {"300 K": [758, 560, 361, 162], "600 K": [819, 620, 422, 225], "900 K": [860, 662, 463, 266]}, "seebeck_coefficient_with_scattering_by_density_of_states_microvolt_per_K": {"300 K": [741, 542, 343, 140], "600 K": [793, 594, 396, 197], "900 K": [838, 639, 441, 244]}, "seebeck_coefficient_by_axis_microvolt_per_K": {"a": {"300 K": [755, 556, 358, 157], "600 K": [810, 612, 413, 215], "900 K": [850, 652, 454, 256]}, "b": {"300 K": [null, null, null, null], "600 K": [898, 700, 501, 302], "900 K": [918, 719, 520, 321]}, "c": {"300 K": [776, 577, 379, 185], "600 K": [855, 656, 458, 263], "900 K": [893, 694, 496, 298]}}, "conductivity_over_relaxation_time_1e18_per_ohm_m_s": {"300 K": [0.0041, 0.041, 0.4, 3.7], "600 K": [0.0025, 0.025, 0.25, 2.3], "900 K": [0.0018, 0.018, 0.18, 1.7]}, "conductivity_over_relaxation_time_by_axis_1e18_per_ohm_m_s": {"a": {"300 K": [0.01, 0.1, 1.0, 9.5], "600 K": [0.0063, 0.063, 0.62, 5.7], "900 K": [0.0042, 0.042, 0.42, 3.9]}, "b": {"300 K": [null, null, null, null], "600 K": [7.1e-05, 0.00071, 0.0071, 0.073], "900 K": [6.9e-05, 0.00069, 0.0069, 0.069]}, "c": {"300 K": [0.0017, 0.017, 0.17, 1.6], "600 K": [0.0013, 0.013, 0.13, 1.3], "900 K": [0.0011, 0.011, 0.11, 1.1]}}, "fermi_level_below_the_valence_band_top_eV": {"300 K": [-0.18, -0.12, -0.06, 0.01], "600 K": [-0.41, -0.29, -0.17, -0.04], "900 K": [-0.66, -0.48, -0.3, -0.11]}, "conductivity_mass_in_electron_masses": {"300 K": [7.0, 7.0, 7.0, 7.6], "600 K": [11, 11, 11, 12], "900 K": [16, 16, 16, 17]}, "seebeck_mass_in_electron_masses": {"300 K": [7.8, 7.8, 7.7, 6.8], "600 K": [6.2, 6.2, 6.2, 5.9], "900 K": [5.7, 5.7, 5.7, 5.6]}, "highest_power_factor_over_relaxation_time_1e10_W_per_m_K2_s": {"300 K": 9.9, "600 K": 12, "900 K": 12}, "doping_at_that_power_factor_per_cm3": {"300 K": 7e+20, "600 K": 1e+21, "900 K": 1e+21}, "seebeck_coefficient_at_that_power_factor_microvolt_per_K": {"300 K": 188, "600 K": 225, "900 K": 266}, "gap_of_these_bands_eV": 5.38}, "ground_state": {"method": "r²SCAN", "program": "dft", "energy_above_hull_meV_per_atom": 0, "magnetic_order": "none"}, "notes_on_the_results": {"notes": ["The holes are so heavy that they may hop rather than move in bands, which the calculation assumes.", "The bands have a gap of 5.38 eV, against a gap of 5.38 eV without spin–orbit coupling.", "Within 0.3 eV of their top, the valence bands have maxima at the zone-boundary point k = (0, 1, 0) (one valley), at the zone-boundary point k = (0, 1, 0.5) (one valley, 0.03 eV lower), at the zone-boundary point k = (0, 1, 0) (one valley, in one spin–orbit branch, 0.10 eV lower), at Γ (one valley, 0.20 eV lower) and further off at other points. Here k is in the reciprocal axes of the conventional cell. Valleys with a barrier of under 15 meV between them count as one. Where the coupling parts the spins, a valley that is named for a point may lie beside it. Where two bands cross, the interpolation can make the crossing look like a valley.", "The sums count the calculated bands' states within 1.2 eV of the band edges, with BoltzTraP2's limit on the Fermi function's argument (fd._FD_XMAX) set to 60. For the second set, our script finds the mean squared velocity at each energy in bins of 0.005 meV, on up to eight randomly shifted k-meshes.", "BoltzTraP2 interpolated the bands from 337 k-points that symmetry leaves distinct, and misses further points near the edges by about 1 meV. The crystal's lattice planes lie up to 8.0 Å apart, so each k-point near a band edge was put on a line of 16 across the zone, at right angles to those planes. As a check, the sums were repeated with lines of half as many, and with a Fourier series that is smoother from one line to the next, each time with other random shifts. That changes the given tables of Seebeck coefficients and conductivities by 4% or less, with a coefficient's size taken as at least 86 μV/K and at most 500. Any that it changes by over 5%, or doesn't give, is null, as is an axis's coefficient wherever its conductivity is. So is any mass or power factor that rests on one, or itself changes by over 10%, or whose best doping isn't settled.", "The values without an axis are for grains of all orientations side by side. It can conduct under 5% as well along b as it does at best, so the coefficient there is of little use.", "The highest power factor is sought among the dopings of 10¹⁷ to 10²¹ per cm³ that give the coefficient the carriers' own sign, and leave the Fermi level within 0.5 eV of the gap. At 600 and 900 K it is still rising at one of those limits."]}, "run_times": {"this_property": ["r²SCAN+SOC single point with band energies, 3 runs (16 atoms, 45 k-points): from 19 s (bands at 25 k-points) to 42 s (bands at 85 k-points) on 16 vCPUs (AMD EPYC), summing to 87 s.", "r²SCAN+SOC single point with band energies (16 atoms, 45 k-points, bands at 232 k-points): 2.8 min on 16 vCPUs (Intel Xeon).", "BoltzTraP2, band interpolation and Boltzmann transport, 3 runs (16 atoms, 20 bands): from 22 s (222 irreducible k-points) to 32 s (337 irreducible k-points) on 4 vCPUs (AMD EPYC), summing to 82 s.", "BoltzTraP2, band interpolation and search for valleys (16 atoms, 20 bands, 111 irreducible k-points): 4 s on 4 vCPUs (AMD EPYC).", "Together these used 73 vCPU-minutes."]}}